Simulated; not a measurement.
{"reaction": "Se(NHMe)2 → SeH(NHMe) + HN=CH2", "what": "β-Hydride elimination from NHMe in bis(methylamido)selenium, in the gas", "ligands": {"NHMe": "methylamido"}, "about": "Each species is calculated as one uncharged molecule in vacuum, in its lowest form found, whatever its form in a real solid, liquid or vapour. Molecules are chosen to fill series, and some have never been made.", "series": ["β-Hydride elimination from NHMe in M(NHMe)2, in the gas", "β-Hydride elimination from X in SeX2, in the gas"], "method": {"program": "The DFT code, in Gaussian basis sets, with all electrons and scalar relativity (X2C).", "structures": "Shapes, conformers and spins were searched with the learned potential OrbMol-v2. The lowest few of each spin were then relaxed in PBE0-D3(BJ), which also gave the harmonic vibrations. That used x2c-TZVPPall on C and H, and the energies' basis on other atoms.", "energies": "Single points on those structures, each with a search for lower electronic states, in x2c-TZVPPall (quadruple zeta from K on) with added diffuse functions, and with no counterpoise correction. Open shells are unrestricted, and so is a singlet where that lowers it. Each species has the spin that is lowest in ωB97M-V, which is the main method. ωB97M(2) is a double hybrid.", "CCSD(T)": "On restricted Hartree–Fock orbitals, in x2c-TZVPPall, plus MP2's change on going to x2c-QZVPPall with added diffuse functions. Hf to Hg instead have cc-pwCVTZ-PP and cc-pwCVQZ-PP, with core potentials. The valence is correlated, with any shells just under it, and the rest is frozen. It isn't extrapolated to a complete basis.", "thermal_terms": "An ideal gas at 1 bar, of rigid rotors with PBE0-D3(BJ)'s unscaled harmonic vibrations. The entropy of modes under about 100 cm⁻¹ is damped by Grimme's formula. Only one conformer counts, so entropies and free energies of floppy molecules are rough. All the methods share these terms, and the spin–orbit shift.", "charges_and_bond_orders": "Intrinsic charges and spin populations come from the DFT code's own form of intrinsic atomic orbitals, and bond orders are Wiberg–Mayer indices in similar orbitals.", "spin_orbit_coupling": "Only degenerate radicals' first-order lowering is counted, from their PBE0 orbitals, or for a free atom from the DFT code's built-in PBE atom."}, "check_against_measurements": "This kind of step is unchecked, as the check had no such case. On 16 measured enthalpies of reductive elimination (of H2, CH4, SiH4 or a halogen, mostly from groups 13 and 14), ωB97M-V is off by a mean of 11 kJ/mol (3.7%), and passes the marks that were set beforehand.", "check_of_the_search": "Of 139 random reactions that were searched again, with 2.5 times the effort and other random starts, 0 of 263 species and 2 of 32 saddles came out over 4 kJ/mol lower. The largest fall in a barrier was 41 kJ/mol (13%). The reaction enthalpies moved by a mean of 0.1 kJ/mol (0.04%). That leaves out 1 whose repeat hadn't ended.", "products_less_reactants": {"enthalpy_at_298_K_kJ_per_mol": {"ωB97M-V": 67.9, "PBE0-D3(BJ)": 82.0, "r²SCAN-D4": 76.2, "ωB97M(2)": 70.8, "CCSD(T)": 62.2}, "agreement": "The 5 values agree on its sign. They span 20 kJ/mol, or 29% of ωB97M-V's.", "its_parts_kJ_per_mol": {"ωB97M-V electronic energy": 83.7, "spin–orbit shift": 0.0, "PBE0-D3(BJ) zero-point energy": -18.5, "heating to 298 K": 2.7}, "PBE0-D3(BJ)_entropy_at_298_K_J_per_mol_K": 170, "ωB97M-V_Gibbs_energy_at_1_bar_kJ_per_mol": {"298 K": 17, "500 K": -18, "700 K": -52}, "D3(BJ)_dispersion's_part_of_PBE0's_value_kJ_per_mol": 9.0}, "barrier": {"path": "One step, in the reactant's spin, in which a hydrogen moves from the ligand's β carbon to the centre, through a four-membered ring. No other mechanism was searched, and one may be faster.", "search": "It's the lowest found in 24 tries with the learned potential OrbMol-v2, refined in PBE0-D3(BJ). Only the potential's own saddle, which lies close by, was followed downhill to both sides.", "check_against_measurements": "This reaction counts as unchecked, as the check had too few cases like it. A check on 9 measured activation energies (of β-hydride elimination from alkyls of B, Al and Ga, and of the decay of SiH4, Si2H6 and GeH4) missed its marks, as only 5 gave a saddle in PBE0. With ωB97M-V added for such saddles, 9 of the same cases give one, and ωB97M-V is off by a mean of 10 kJ/mol (6.3%), and most on Si2H6, whose saddle lies under its products. Its changes between like molecules are 83% off, and too few are clear for a verdict.", "from_the_separate_reactants_to_the_saddle_without_tunnelling": {"enthalpy_at_298_K_kJ_per_mol": {"ωB97M-V": 219.8, "PBE0-D3(BJ)": 194.2, "r²SCAN-D4": 172.1, "ωB97M(2)": 214.3, "CCSD(T)": 201.9}, "agreement": "The 5 values agree on its sign. They span 48 kJ/mol, or 22% of ωB97M-V's.", "its_parts_kJ_per_mol": {"ωB97M-V electronic energy": 237.8, "spin–orbit shift": 0.0, "PBE0-D3(BJ) zero-point energy": -17.7, "heating to 298 K": -0.3}, "PBE0-D3(BJ)_entropy_at_298_K_J_per_mol_K": 2, "ωB97M-V_Gibbs_energy_at_1_bar_kJ_per_mol": {"298 K": 219, "500 K": 219, "700 K": 218}, "D3(BJ)_dispersion's_part_of_PBE0's_value_kJ_per_mol": 2.9}, "saddle_in_PBE0-D3(BJ)": {"imaginary_wavenumber_cm⁻¹": 681, "breaking": [{"bond": "C–H", "length_Å": 1.352, "order": 0.47}, {"bond": "Se–N", "length_Å": 2.442, "order": 0.42}], "forming": [{"bond": "Se–H", "length_Å": 1.764, "order": 0.43}], "moving_hydrogen's_intrinsic_charge_e": 0.08, "centre's_intrinsic_charge_e": 0.28, "atoms_Å": "Se 0.000 0.000 0.000; C 0.708 -2.261 -1.641; N 0.679 -1.621 -0.350; H 1.731 -2.396 -2.005; H 0.222 -3.241 -1.612; H 0.172 -1.635 -2.354; H 1.121 -2.123 0.403; C -0.356 2.527 0.417; N -1.473 1.828 0.672; H -0.364 3.095 -0.515; H 0.212 2.988 1.230; H 0.611 1.654 0.058; H -1.502 1.574 1.657"}}, "rates": {"method": "Transition-state theory for this one path, with no tunnelling or recrossing. It's capped where the step or its reverse would outrun the collisions of hard spheres 5 Å across. It's the forward rate alone, in the high-pressure limit, so a small molecule at a reactor's pressure can be far slower, and a surface far faster. The rates aren't checked against measurements, and an error of 10 kJ/mol changes one 8-fold at 300 °C. The methods share their entropies, whose error can be tenfold too, and isn't in the spread.", "200 °C": {"log10_of_the_rate_per_s": {"ωB97M-V": -11.2, "PBE0-D3(BJ)": -8.3, "r²SCAN-D4": -5.9, "ωB97M(2)": -10.6, "CCSD(T)": -9.2}, "spread_across_methods_in_powers_of_ten": 5.3, "in_ωB97M-V": {"set_by": "the saddle", "ΔH_kJ_per_mol": 220, "log10_of_the_prefactor_of_exp(−ΔH/RT)_per_s": 13.1}}, "300 °C": {"log10_of_the_rate_per_s": {"ωB97M-V": -6.8, "PBE0-D3(BJ)": -4.5, "r²SCAN-D4": -2.5, "ωB97M(2)": -6.3, "CCSD(T)": -5.2}, "spread_across_methods_in_powers_of_ten": 4.3, "in_ωB97M-V": {"set_by": "the saddle", "ΔH_kJ_per_mol": 220, "log10_of_the_prefactor_of_exp(−ΔH/RT)_per_s": 13.2}}, "400 °C": {"log10_of_the_rate_per_s": {"ωB97M-V": -3.8, "PBE0-D3(BJ)": -1.8, "r²SCAN-D4": -0.1, "ωB97M(2)": -3.4, "CCSD(T)": -2.4}, "spread_across_methods_in_powers_of_ten": 3.7, "in_ωB97M-V": {"set_by": "the saddle", "ΔH_kJ_per_mol": 220, "log10_of_the_prefactor_of_exp(−ΔH/RT)_per_s": 13.3}}}, "species": [{"species": "Se(NHMe)2", "name": "bis(methylamido)selenium", "formula": "C2H8N2Se", "spin": "singlet", "starts_relaxed": {"by the learned potential": 32, "by DFT, until clearly higher": 3}, "in_PBE0-D3(BJ)": {"bonds_to_the_centre": [{"ligand": "NHMe", "count": 2, "distances_Å": {"Se–N": 1.831}, "bond_order": 0.95, "relaxed_force_constant_N_per_m": 271, "ligand's_intrinsic_charge_e": -0.22}], "angles_degrees": {"N–Se–N": [108]}, "centre's_charge_e": {"intrinsic": 0.44, "Bader": 0.73}, "dipole_moment_D": 2.47, "highest_filled_level_eV": -6.31, "orbital_gap_eV": 5.95, "zero_point_energy_kJ_per_mol": 287.1, "entropy_at_298_K_J_per_mol_K": 355, "strongest_harmonic_infrared_bands_[cm⁻¹,km/mol]": [[535, 204], [767, 42], [1124, 38], [2994, 126], [3074, 64]], "atoms_Å": "Se 0.000 0.000 0.000; C 1.624 -2.076 0.977; N 1.392 -1.181 -0.137; H 0.712 -2.641 1.176; H 2.412 -2.785 0.713; H 1.921 -1.570 1.905; H 2.235 -0.720 -0.449; C 1.531 1.871 1.435; N 0.325 1.071 1.450; H 1.533 2.496 0.541; H 1.542 2.527 2.309; H 2.459 1.284 1.442; H 0.208 0.561 2.314"}}, {"species": "SeH(NHMe)", "name": "hydrido(methylamido)selenium", "formula": "CH5NSe", "spin": "singlet", "starts_relaxed": {"by the learned potential": 24, "by DFT, until clearly higher": 4}, "in_PBE0-D3(BJ)": {"bonds_to_the_centre": [{"ligand": "H", "count": 1, "distances_Å": {"Se–H": 1.484}, "bond_order": 0.94, "relaxed_force_constant_N_per_m": 308, "ligand's_intrinsic_charge_e": 0.03}, {"ligand": "NHMe", "count": 1, "distances_Å": {"Se–N": 1.837}, "bond_order": 0.98, "relaxed_force_constant_N_per_m": 287, "ligand's_intrinsic_charge_e": -0.18}], "angles_degrees": {"H–Se–N": [100]}, "centre's_charge_e": {"intrinsic": 0.15, "Bader": 0.45}, "dipole_moment_D": 1.67, "highest_filled_level_eV": -6.7, "orbital_gap_eV": 6.16, "zero_point_energy_kJ_per_mol": 163.4, "entropy_at_298_K_J_per_mol_K": 298, "strongest_harmonic_infrared_bands_[cm⁻¹,km/mol]": [[564, 47], [856, 35], [2300, 62], [2993, 62], [3078, 29]], "atoms_Å": "Se 0.000 0.000 0.000; H -0.233 1.037 1.036; C -0.447 2.081 -1.804; N 0.512 1.071 -1.402; H -0.054 2.611 -2.676; H -0.674 2.817 -1.022; H -1.379 1.595 -2.092; H 1.415 1.473 -1.198"}}, {"species": "HN=CH2", "name": "methanimine", "formula": "CH3N", "smiles": "C=N", "spin": "singlet"}], "run_times": ["search over shapes, conformers and spins, with the learned potential OrbMol-v2, 3 runs (5 to 13 atoms): 16 to 63 s each on 4 vCPUs (AMD EPYC).", "PBE0-D3(BJ) relaxations and vibrations, in the DFT code, 3 runs (5 to 13 atoms): 31 to 169 s each on 4 vCPUs (AMD EPYC).", "single points in four functionals, with PBE0's charges and bond orders, in the DFT code, 4 runs (5 to 13 atoms): 21 to 149 s each on 4 vCPUs (AMD EPYC).", "CCSD(T) in a triple-zeta basis, and MP2 in a quadruple-zeta one, in the DFT code, 2 runs (13 atoms): 51 to 66 s each on 16 vCPUs (AMD EPYC).", "CCSD(T) in a triple-zeta basis, and MP2 in a quadruple-zeta one, in the DFT code (8 atoms): 21 s on 8 vCPUs (AMD EPYC).", "CCSD(T) in a triple-zeta basis, and MP2 in a quadruple-zeta one, in the DFT code (5 atoms): 10 s on 4 vCPUs (AMD EPYC).", "search for the saddle point, with the learned potential OrbMol-v2 (13 atoms): 234 s on 4 vCPUs (AMD EPYC).", "PBE0-D3(BJ) saddle search and vibrations, in the DFT code (13 atoms): 108 s on 4 vCPUs (AMD EPYC)."]}